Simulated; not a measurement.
{"formula": "SnSeS", "space_group": "C2/m", "property": "band gap", "method": {"name": "HSE06, without phonons or spin–orbit coupling, but for the values that name the coupling", "program": "dft", "known_error": "In our tests on 150 semiconductors to which it gave 1 to 4 eV, HSE06 missed the measured gap by 0.3 eV on average, and was up to about 1 eV too narrow in ionic ones."}, "notes": ["HSE06's band edges were sought on its k-mesh, at points where the ground state's bands lie at or near their edges, and where its own levels pointed to a narrower gap. So a place that symmetry doesn't fix is usually taken from those bands, and is only rough.", "The change that spin–orbit coupling makes to the gap is from HSE06 made self-consistent with it.", "Coordinates of k are in the reciprocal axes of the conventional cell."], "structure": {"cell": {"a": 12.623, "b": 3.747, "c": 6.472, "beta": 100.68}, "sites": [["Sn", "4i", 0.2507, 0, 0.2469], ["Se", "4i", 0.3785, 0, 0.6308], ["S", "4i", 0.1337, 0, 0.876]], "relaxed_in": "r²SCAN+rVV10", "starting_structure": "a calculated one from the Alexandria database"}, "values": {"band_gap_eV": 1.19, "gap_type": "indirect", "valence_top_at": "zone-boundary point k = (1, 0, −0.5)", "conduction_bottom_at": "zone-boundary point k = (1, 0, 0)", "least_direct_gap_eV": 1.43, "least_direct_gap_at": "near k = (1, 0, −0.06)", "band_gap_with_spin_orbit_eV": 1.19, "least_direct_gap_with_spin_orbit_eV": 1.39}, "measured": ["Measured on SnSSe (alloy, P-3m1): band gap 1.59 eV (nanostructure, diffuse reflectance)."], "ground_state": {"method": "r²SCAN+rVV10", "program": "dft", "energy_above_hull_meV_per_atom": 9, "band_gap_eV": 0.77, "band_gap_with_spin_orbit_eV": 0.77, "magnetic_order": "none"}, "run_times": {"this_property": ["HSE06 single point with band energies, 2 runs (6 atoms, bands at 3 k-points): 10 s (30 k-points) and 25 s (120 k-points) on 16 vCPUs (AMD EPYC).", "HSE06+SOC single point with band energies (6 atoms, 30 k-points, bands at 3 k-points): 48 s on 16 vCPUs (AMD EPYC).", "Together these used 22 vCPU-minutes."]}}